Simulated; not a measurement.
{"title": "AsH₃(g) + CH₃* → AsH₂* + CH₄(g), at a surface Ga atom at the trench's edge on GaAs(001)-β2(2×4)", "sort": "exchange with a surface group", "process": "epitaxy on GaAs from the vapour, or its doping, pretreatment or contamination", "equation": "AsH₃(g) + CH₃* → AsH₂* + CH₄(g)", "surface": "GaAs(001)-β2(2×4): two As dimers on top and one in a trench. It is clean but for the reacting site. The site is a threefold atom at the trench's edge and the dimer atom that it bears (Ga and As), of which the first bears CH₃ and the second H. The step takes place at the first of those two atoms. In the equation, * marks a group on the surface.", "molecules": ["arsine"], "series": [{"series": "exchange with a surface group, as the reaction changes (crystal: GaAs; face: (001)-β2(2×4); cover of the other sites: none; other atom's group: H; at a surface Ga atom at the trench's edge)", "what_changes": "the reaction", "here": "AsH₃(g) + CH₃* → AsH₂* + CH₄(g)"}, {"series": "exchange with a surface group, as the crystal changes (reaction: AsH₃(g) + CH₃* → AsH₂* + CH₄(g); face: (001)-β2(2×4); cover of the other sites: none; site: a threefold atom at the trench's edge and the dimer atom that it bears; other atom's group: H)", "what_changes": "the crystal", "here": "GaAs, at a surface Ga atom at the trench's edge"}], "method": {"slab": "The slab has 7 atomic layers, and was built at the bulk's r²SCAN+rVV10 lattice constants. Its lowest two layers are held, as is the underside's ending of H on three dangling bonds in four. The top's reconstruction and cover were chosen, and weren't tested against others. For this record DFT relaxed all but the 56 held atoms of the slab's 129 (Ga₄₄As₅₆CH₂₈), in a periodic cell of 15.97 by 15.97 Å at 90° (2.55 nm²) that is 25 Å high.", "dft": "Plane-wave PAW DFT in our DFT code, with a cutoff of 510 eV (around which the plane waves fade out), the single k-point (0.25, 0.25), Gaussian smearing of 0.02 eV and a dipole correction. Each gas is one molecule in a box, at the same cutoff. Structures were converged on r²SCAN+rVV10's own forces, to 0.03 eV/Å unless a doubt says otherwise, by our optimiser, in which a learned potential only chooses the next point. Each energy is then a single point with a search for lower electronic states, magnetic ones included. The values in HSE06-D3(BJ), rev-vdW-DF2, RPBE and ωB97M-V are such single points on r²SCAN+rVV10's structures, and not those methods' own minima or saddles. RPBE has no dispersion term, so can put a state that dispersion binds, as it does a large adsorbed molecule, far too high.", "search": "Paths were searched with the potential PET-MAD (PET-MAD-S 1.6, learned from r²SCAN without spin), with D3(BJ) added. From 2 choices of reacting atoms it relaxed 108 poses with the bonds half made, tried to climb from 14 of them to saddles, and drove the bonds from 10 other starts, and found 22 paths, repeats included. A first search, which drew the gas to the group's own site, gave a higher path. This one drew it to the bare atoms beside that site. 3 of the lowest paths were then tried in DFT. The record gives one that runs downhill from the gas if there is one, and otherwise the lowest, preferring those without side reactions. Each saddle has a negative curvature in DFT, and was followed down on both sides. A lower path, or another reaction altogether, may exist. Any barrier between the gas and the path's start wasn't searched for in DFT.", "zero_point_terms": "They are harmonic, from the vibrations of 16 atoms at and around the reacting bonds, with all the others held. Each is for r²SCAN+rVV10's own states, and needn't suit a method whose value is between others.", "warnings": "The optimiser's points go through the program's interface for dynamics, which can warn of a trajectory's energy whenever the search jumps to an unrelated structure. A real change of electronic state at a given structure shows against its single point, and is then listed as a doubt."}, "known_errors": ["This sort of step hasn't been checked against measurements. Where 17 of our saddles' energies from the gas were set against experiments, mostly for small molecules on silicon and metals, r²SCAN+rVV10 was off by 0.38 eV on average (70% of their mean size), and too low in 16. On the same structures the error was 0.30 eV (55%) in rev-vdW-DF2, 0.28 eV (51%) in RPBE.", "In 94 random steps of this kind, a second search with two to four times the tries found a path more than 0.1 eV lower, or one with no barrier, in 6, where barriers averaged 1.0 eV. Six slower ones hadn't ended, and neither search can find a mechanism that wasn't among its routes.", "On our structures, mostly of non-metals, VASP's single points repeated 133 of r²SCAN+rVV10's barriers to 0.008 eV on average (1% of their mean size), and 159 reaction energies to 0.012 eV (1%). A finer k-mesh moved such values by under 0.01 eV on average (under 1%), and by 0.17 eV at most.", "Energies are electronic ones, extrapolated to no smearing, with no zero-point, thermal or entropy terms and no spin–orbit coupling. They hold for this slab and coverage, and the slab's size wasn't varied for this case."], "reacting_bonds": {"site_and_mechanism": "the molecule's H atom bonds to the surface group's C atom, and the rest of the molecule stays on the surface", "bonds_to_form": ["H131–C126"], "bonds_to_break": ["As130–H131", "Ga14–C126"], "pairs_that_the_search_drew_together": ["As130–Ga17"]}, "outcome": "One saddle was found on the path.", "values": [{"quantity": "barrier", "definition": "The energy of the saddle less that of the path's start.", "eV": {"r²SCAN+rVV10": 1.19, "HSE06-D3(BJ)": 1.24, "rev-vdW-DF2": 1.15, "RPBE": 1.24, "ωB97M-V": 1.45}, "agreement": "The slab's 4 methods with dispersion span 0.30 eV, or 25% of r²SCAN+rVV10's value.", "zero_point_term_to_add_eV": {"r²SCAN+rVV10": -0.08}}, {"quantity": "saddle's energy from the gas", "definition": "The energy of the saddle less that of the reactants apart. It's negative where the saddle lies below the gas's level.", "eV": {"r²SCAN+rVV10": 0.54, "HSE06-D3(BJ)": 0.4, "rev-vdW-DF2": 0.69, "RPBE": 1.28, "ωB97M-V": 0.78}, "agreement": "The slab's 4 methods with dispersion agree on the sign, and span 0.38 eV, or 70% of r²SCAN+rVV10's value. RPBE, without dispersion, has the same sign as r²SCAN+rVV10.", "zero_point_term_to_add_eV": {"r²SCAN+rVV10": -0.02}}, {"quantity": "reverse barrier", "definition": "The energy of the saddle less that of the path's end.", "eV": {"r²SCAN+rVV10": 1.18, "HSE06-D3(BJ)": 1.19, "rev-vdW-DF2": 1.29, "RPBE": 1.44, "ωB97M-V": 1.39}, "agreement": "The slab's 4 methods with dispersion span 0.21 eV, or 18% of r²SCAN+rVV10's value.", "zero_point_term_to_add_eV": {"r²SCAN+rVV10": -0.11}}, {"quantity": "largest rise", "definition": "Each method's own largest rise from one state to a later one, between the reactants and the products, among the states that it calculated. In r²SCAN+rVV10 it's from the path's start to the saddle.", "eV": {"r²SCAN+rVV10": 1.19, "HSE06-D3(BJ)": 1.24, "rev-vdW-DF2": 1.15, "RPBE": 1.28, "ωB97M-V": 1.45}, "agreement": "The slab's 4 methods with dispersion span 0.30 eV, or 25% of r²SCAN+rVV10's value.", "zero_point_term_to_add_eV": {"r²SCAN+rVV10": -0.08}}, {"quantity": "adsorption energy", "definition": "The energy of the path's start less that of the reactants apart. It's negative where the gas binds, before it reacts. Only places near the reacting sites were searched.", "eV": {"r²SCAN+rVV10": -0.65, "HSE06-D3(BJ)": -0.84, "rev-vdW-DF2": -0.47, "RPBE": 0.04, "ωB97M-V": -0.67}, "agreement": "The slab's 4 methods with dispersion agree on the sign, and span 0.37 eV, or 57% of r²SCAN+rVV10's value. RPBE, without dispersion, has the opposite sign to r²SCAN+rVV10.", "zero_point_term_to_add_eV": {"r²SCAN+rVV10": 0.06}}, {"quantity": "reaction energy", "definition": "The energy of the products apart less that of the reactants apart. It's negative where the step releases energy. The surface after was relaxed from this path's end, and may not be in its lowest form.", "eV": {"r²SCAN+rVV10": -0.41, "HSE06-D3(BJ)": -0.51, "rev-vdW-DF2": -0.43, "RPBE": -0.32, "ωB97M-V": -0.32}, "agreement": "The slab's 4 methods with dispersion agree on the sign, and span 0.19 eV, or 46% of r²SCAN+rVV10's value. RPBE, without dispersion, has the same sign as r²SCAN+rVV10.", "zero_point_term_to_add_eV": {"r²SCAN+rVV10": 0.07}}, {"quantity": "reaction energy to the lowest product found", "definition": "The same equation's energy, to the lowest product of a separate search over sites and conformers, which a learned potential proposed and DFT relaxed. This case's series take this value. In it Ga11 is bonded to As2, As23 and As27; Ga14 is bonded to As130, As31, As27 and As4; As130 is bonded to H132, H133 and Ga14.", "eV": {"r²SCAN+rVV10": -0.94, "HSE06-D3(BJ)": -1.07, "rev-vdW-DF2": -0.94, "RPBE": -0.84, "ωB97M-V": -0.9}, "agreement": "The slab's 4 methods with dispersion agree on the sign, and span 0.17 eV, or 18% of r²SCAN+rVV10's value. RPBE, without dispersion, has the same sign as r²SCAN+rVV10."}, {"quantity": "reaction energy before anything leaves", "definition": "The energy of the path's end less that of the reactants apart.", "eV": {"r²SCAN+rVV10": -0.64, "HSE06-D3(BJ)": -0.79, "rev-vdW-DF2": -0.6, "RPBE": -0.15, "ωB97M-V": -0.6}, "agreement": "The slab's 4 methods with dispersion agree on the sign, and span 0.19 eV, or 30% of r²SCAN+rVV10's value. RPBE, without dispersion, has the same sign as r²SCAN+rVV10.", "zero_point_term_to_add_eV": {"r²SCAN+rVV10": 0.09}}, {"quantity": "desorption energy of what leaves", "definition": "The energy of the products apart less that of the path's end. It includes the surface's relaxation afterwards, and no barrier to it was searched for.", "eV": {"r²SCAN+rVV10": 0.23, "HSE06-D3(BJ)": 0.29, "rev-vdW-DF2": 0.18, "RPBE": -0.17, "ωB97M-V": 0.28}, "agreement": "The slab's 4 methods with dispersion agree on the sign, and span 0.11 eV, or 48% of r²SCAN+rVV10's value. RPBE, without dispersion, has the opposite sign to r²SCAN+rVV10.", "zero_point_term_to_add_eV": {"r²SCAN+rVV10": -0.02}}], "rate_constants": {"about": "log₁₀ of rates in s⁻¹ over one saddle at one site, by harmonic transition-state theory. Each takes its method's energies, and r²SCAN+rVV10's quantum vibrations of the atoms that the zero-point terms cover, with those under 50 cm⁻¹ raised to that. The spread is that of the methods with dispersion. It isn't the whole error, since tunnelling, other paths, anharmonic motion and the other atoms' entropy are left out. None is given where a barrier is too low for the theory, or from a molecule that the method binds by under 3kT. They haven't been checked against measurements, and aren't rates of growth or etching.", "tables": [{"of": "From the gas over the saddle. It's for a free site and an ideal gas at 1 Torr, and holds while adsorbed molecules mostly desorb again. None is given where they would mostly fill the site.", "rates": [{"celsius": 400, "log10_per_second": {"r²SCAN+rVV10": -2.4, "HSE06-D3(BJ)": -1.4, "rev-vdW-DF2": -3.5, "RPBE": -8.0, "ωB97M-V": -4.3}, "spread_in_decades": 2.9}, {"celsius": 550, "log10_per_second": {"r²SCAN+rVV10": -1.6, "HSE06-D3(BJ)": -0.7, "rev-vdW-DF2": -2.5, "RPBE": -6.1, "ωB97M-V": -3.1}, "spread_in_decades": 2.4}, {"celsius": 700, "log10_per_second": {"r²SCAN+rVV10": -1.0, "HSE06-D3(BJ)": -0.2, "rev-vdW-DF2": -1.7, "RPBE": -4.8, "ωB97M-V": -2.2}, "spread_in_decades": 2.0}]}, {"of": "From the path's start over the saddle. The molecule can desorb instead, so this doesn't rank gases by how readily they react.", "rates": [{"celsius": 400, "log10_per_second": {"r²SCAN+rVV10": 3.6, "HSE06-D3(BJ)": 3.2, "rev-vdW-DF2": 3.8, "RPBE": null, "ωB97M-V": 1.6}, "spread_in_decades": 2.2}, {"celsius": 550, "log10_per_second": {"r²SCAN+rVV10": 5.1, "HSE06-D3(BJ)": 4.8, "rev-vdW-DF2": 5.3, "RPBE": null, "ωB97M-V": 3.5}, "spread_in_decades": 1.8}, {"celsius": 700, "log10_per_second": {"r²SCAN+rVV10": 6.2, "HSE06-D3(BJ)": 5.9, "rev-vdW-DF2": 6.3, "RPBE": null, "ωB97M-V": 4.8}, "spread_in_decades": 1.5}]}, {"of": "Backwards from the path's end over the saddle. The molecule can desorb instead, so this doesn't rank gases by how readily they react.", "rates": [{"celsius": 400, "log10_per_second": {"r²SCAN+rVV10": 2.5, "HSE06-D3(BJ)": 2.4, "rev-vdW-DF2": null, "RPBE": null, "ωB97M-V": 0.9}}, {"celsius": 550, "log10_per_second": {"r²SCAN+rVV10": null, "HSE06-D3(BJ)": 3.9, "rev-vdW-DF2": null, "RPBE": null, "ωB97M-V": 2.6}}, {"celsius": 700, "log10_per_second": {"r²SCAN+rVV10": null, "HSE06-D3(BJ)": 4.9, "rev-vdW-DF2": null, "RPBE": null, "ωB97M-V": 3.8}}]}]}, "states": {"about": "All of these are r²SCAN+rVV10's, unless a key names another method. An atom's number is its place in the cell, and a bonded neighbour is any atom within about 1.3 times the sum of the covalent radii, which at a saddle can be a mere contact. Energies count from the surface before the step, with any arriving gas far away. An imaginary wavenumber is from DFT's curvature along a direction that the optimiser's model gave, so its size is a lower limit. Stiff vibrations are the harmonic ones above 1300 cm⁻¹, of the atoms around the reacting bonds alone. Bader's charges are left out where their basins were doubtful, and on a slab with covalent bonds between like atoms, where their signs can mislead. Löwdin's are on another scale, and are too positive by the electrons that their orbitals miss, as their mean shows. A slab's gap and edges are those of the whole thin slab at its k-points, surface states and underside included, so they aren't the material's own. Those points omit Γ, so they can overstate even the slab's gap, and serve only to compare states. Where a molecule has no bound empty level, its LUMO is a state of its box. The dipole is the whole cell's, and is positive where its positive end is on top.", "in_order": [{"state": "the surface before the step", "is": "a minimum", "lengths_Å": {"Ga14–C126": 1.96}, "stiff_vibrations_per_cm": [1439, 1442, 2187, 3030, 3112, 3121], "bonded_neighbours_Å": {"Ga14": "C126 1.96, As31 2.46, As27 2.51, As4 2.51", "Ga17": "As6 2.40, As31 2.40, As35 2.44", "C126": "H129 1.09, H128 1.09, H127 1.09, Ga14 1.96"}, "loewdin_charges_e": {"Ga14": 0.32, "Ga17": 0.23, "C126": -0.73, "mean of all atoms": 0.03}, "gap_eV": {"r²SCAN+rVV10": 1.56, "HSE06-D3(BJ)": 2.0}, "band_edges_from_the_vacuum_eV": {"r²SCAN+rVV10": {"highest_filled": -5.18, "lowest_empty": -3.62}, "HSE06-D3(BJ)": {"highest_filled": -5.4, "lowest_empty": -3.4}}, "dipole_e_Å": -0.6}, {"state": "the arriving gas", "is": "a molecule of AsH₃", "lengths_Å": {"As130–H131": 1.52}, "stiff_vibrations_per_cm": [2189, 2204, 2204], "bonded_neighbours_Å": {"As130": "H133 1.52, H132 1.52, H131 1.52", "H131": "As130 1.52"}, "loewdin_charges_e": {"As130": 0.09, "H131": 0.03, "mean of all atoms": 0.04}, "homo_lumo_gap_eV": {"r²SCAN+rVV10": 6.79, "HSE06-D3(BJ)": 6.85}}, {"state": "the path's start", "is": "a minimum", "energy_eV": -0.65, "lengths_Å": {"H131–C126": 2.95, "As130–H131": 1.5, "Ga14–C126": 1.97, "As130–Ga17": 2.62}, "bonded_neighbours_Å": {"Ga14": "C126 1.97, As31 2.46, As27 2.50, As4 2.51", "Ga17": "As31 2.42, As6 2.44, As35 2.48, As130 2.62", "C126": "H129 1.09, H128 1.09, H127 1.09, Ga14 1.97", "As130": "H131 1.50, H133 1.50, H132 1.50, Ga17 2.62", "H131": "As130 1.50"}, "loewdin_charges_e": {"Ga14": 0.3, "Ga17": 0.09, "C126": -0.74, "As130": 0.34, "H131": 0.05, "mean of all atoms": 0.03}, "gap_eV": {"r²SCAN+rVV10": 1.62, "HSE06-D3(BJ)": 2.05}, "dipole_e_Å": -0.34}, {"state": "the saddle", "is": "a saddle", "energy_eV": 0.54, "lengths_Å": {"H131–C126": 1.39, "As130–H131": 1.85, "Ga14–C126": 2.19, "As130–Ga17": 2.46}, "angles_deg": {"As130–H131–C126": 164, "Ga14–C126–H131": 74}, "imaginary_wavenumber_per_cm": 1130, "bonded_neighbours_Å": {"Ga14": "C126 2.19, As31 2.43, As4 2.49, As27 2.49", "Ga17": "As130 2.46, As31 2.46, As6 2.47, As35 2.47", "C126": "H128 1.09, H127 1.09, H129 1.10, H131 1.39, Ga14 2.19", "As130": "H133 1.50, H132 1.51, H131 1.85, Ga17 2.46", "H131": "C126 1.39, As130 1.85"}, "loewdin_charges_e": {"Ga14": 0.28, "Ga17": 0.08, "C126": -0.73, "As130": 0.1, "H131": 0.18, "mean of all atoms": 0.03}, "gap_eV": {"r²SCAN+rVV10": 1.57, "HSE06-D3(BJ)": 2.02}, "dipole_e_Å": -0.42}, {"state": "the path's end", "is": "a minimum", "energy_eV": -0.64, "lengths_Å": {"H131–C126": 1.09, "As130–H131": 3.09, "Ga14–C126": 3.01, "As130–Ga17": 2.44}, "bonded_neighbours_Å": {"Ga14": "As31 2.38, As27 2.42, As4 2.45", "Ga17": "As130 2.44, As6 2.49, As31 2.49, As35 2.53", "C126": "H127 1.09, H128 1.09, H129 1.09, H131 1.09", "As130": "H133 1.52, H132 1.52, Ga17 2.44", "H131": "C126 1.09"}, "loewdin_charges_e": {"Ga14": 0.26, "Ga17": 0.09, "C126": -0.63, "As130": -0.05, "H131": 0.19, "mean of all atoms": 0.03}, "gap_eV": {"r²SCAN+rVV10": 1.49, "HSE06-D3(BJ)": 1.94}, "dipole_e_Å": -0.68}, {"state": "the surface after the step", "is": "a minimum", "lengths_Å": {"As130–Ga17": 2.44}, "stiff_vibrations_per_cm": [2151, 2162, 2201], "bonded_neighbours_Å": {"Ga14": "As31 2.37, As27 2.42, As4 2.45", "Ga17": "As130 2.44, As6 2.49, As31 2.49, As35 2.53", "As130": "H133 1.52, H132 1.52, Ga17 2.44"}, "loewdin_charges_e": {"Ga14": 0.26, "Ga17": 0.09, "As130": -0.04, "mean of all atoms": 0.03}, "gap_eV": {"r²SCAN+rVV10": 1.38, "HSE06-D3(BJ)": 1.83}, "band_edges_from_the_vacuum_eV": {"r²SCAN+rVV10": {"highest_filled": -5.28, "lowest_empty": -3.9}, "HSE06-D3(BJ)": {"highest_filled": -5.5, "lowest_empty": -3.67}}, "dipole_e_Å": -0.75}, {"state": "the leaving gas", "is": "a molecule of CH₄", "lengths_Å": {"H131–C126": 1.09}, "bonded_neighbours_Å": {"C126": "H127 1.09, H131 1.09, H129 1.09, H128 1.09", "H131": "C126 1.09"}, "loewdin_charges_e": {"C126": -0.65, "H131": 0.21, "mean of all atoms": 0.04}, "homo_lumo_gap_eV": {"r²SCAN+rVV10": 9.73, "HSE06-D3(BJ)": 10.18}}]}, "structures": {"about": "Positions in Å of the reacting groups and the atoms that hold them, with the vacuum along +z. The slab is periodic in its plane, so two bonded atoms may be printed a cell apart. The minima and saddles are r²SCAN+rVV10's.", "the path's start": "As4 8.04 6.82 15.20; As6 8.00 9.27 15.60; Ga14 10.18 6.10 14.11; Ga17 9.71 9.82 13.95; As27 10.07 4.00 12.76; As31 10.15 7.95 12.48; As35 10.08 11.97 12.77; C126 11.72 6.02 15.34; H127 12.58 6.52 14.89; H128 11.48 6.50 16.29; H129 11.99 4.98 15.52; As130 11.73 9.97 15.62; H131 12.23 8.75 16.34; H132 11.31 10.76 16.83; H133 13.03 10.65 15.31", "the saddle": "As4 8.03 6.87 15.23; As6 7.97 9.32 15.59; Ga14 10.08 6.16 14.00; Ga17 9.82 9.88 14.06; As27 10.08 4.00 12.75; As31 10.13 8.04 12.45; As35 10.09 11.98 12.79; C126 11.78 5.90 15.35; H127 12.80 6.04 15.00; H128 11.72 5.94 16.44; H129 11.55 4.84 15.11; As130 11.60 9.10 15.56; H131 11.52 7.27 15.30; H132 11.22 9.49 16.97; H133 12.96 9.74 15.50", "the path's end": "As4 7.95 6.86 15.23; As6 7.97 9.28 15.63; Ga14 9.73 6.12 13.71; Ga17 9.96 9.85 14.25; As27 10.10 3.93 12.74; As31 10.15 8.11 12.48; As35 10.06 11.92 12.81; C126 12.17 5.84 15.45; H127 12.69 5.63 14.51; H128 12.90 6.01 16.23; H129 11.55 4.99 15.72; As130 11.78 9.79 15.88; H131 11.58 6.76 15.36; H132 11.07 10.90 16.65; H133 12.65 10.79 15.14"}, "run_times": ["relaxations with the learned potential PET-MAD and D3(BJ) (129 atoms): 34 s on 8 vCPUs (Intel Xeon).", "search for the step's paths with the learned potential PET-MAD and D3(BJ), 2 runs (133 atoms): 1,168 to 2,278 s each on 16 vCPUs (AMD EPYC).", "r²SCAN+rVV10 relaxation in our DFT code, with the learned potential PET-MAD choosing the steps, 12 runs (128 to 133 atoms): 94 to 599 s each on 16 vCPUs (AMD EPYC, Intel Xeon).", "r²SCAN+rVV10 single point in our DFT code, with a search for lower electronic states, 18 runs (128 to 133 atoms): 195 to 837 s each on 16 vCPUs (AMD EPYC, Intel Xeon, Intel Xeon 6975P-C).", "r²SCAN+rVV10 relaxation of a molecule in our DFT code, with the learned potential PET-MAD choosing the steps, 3 runs (4 to 5 atoms): 14 to 26 s each on 8 vCPUs (AMD EPYC).", "r²SCAN+rVV10 single point of a molecule in our DFT code, with a search for lower electronic states, 3 runs (4 to 5 atoms): 15 to 52 s each on 8 vCPUs (AMD EPYC).", "r²SCAN+rVV10 search for saddles and their ends in our DFT code, with the learned potential PET-MAD choosing the steps, 2 runs (133 atoms): 2,771 to 6,640 s each on 16 vCPUs (Intel Xeon).", "rev-vdW-DF2 single point of a molecule in our DFT code, with a search for lower electronic states, 3 runs (4 to 5 atoms): 11 to 36 s each on 8 vCPUs (AMD EPYC, Intel Xeon).", "RPBE single point of a molecule in our DFT code, with a search for lower electronic states, 3 runs (4 to 5 atoms): 7 to 17 s each on 8 vCPUs (AMD EPYC, Intel Xeon).", "HSE06-D3(BJ) single point of a molecule in our DFT code, with a search for lower electronic states, 3 runs (4 to 5 atoms): 12 to 32 s each on 8 vCPUs (AMD EPYC, Intel Xeon).", "ωB97M-V single point of a molecule in our DFT code, with a search for lower electronic states, 3 runs (4 to 5 atoms): 36 to 93 s each on 8 vCPUs (AMD EPYC, Intel Xeon).", "rev-vdW-DF2 single point in our DFT code, with a search for lower electronic states, 2 runs (128 to 129 atoms): 248 to 307 s each on 16 vCPUs (Intel Xeon).", "RPBE single point in our DFT code, with a search for lower electronic states, 2 runs (128 to 129 atoms): 123 to 137 s each on 16 vCPUs (AMD EPYC).", "a run of our DFT code that needed more memory, 4 runs (128 to 129 atoms): 426 to 2,231 s each on 16 vCPUs (AMD EPYC, Intel Xeon).", "HSE06-D3(BJ) single point in our DFT code, with a search for lower electronic states (129 atoms): 710 s on 32 vCPUs (AMD EPYC).", "ωB97M-V single point in our DFT code, with a search for lower electronic states (129 atoms): 3,825 s on 32 vCPUs (AMD EPYC).", "rev-vdW-DF2 single points on 4 structures in our DFT code, with a search for lower electronic states, 2 runs (133 atoms): 905 to 1,495 s each on 16 vCPUs (AMD EPYC, Intel Xeon).", "RPBE single points on 4 structures in our DFT code, with a search for lower electronic states, 2 runs (133 atoms): 838 to 1,356 s each on 16 vCPUs (Intel Xeon).", "HSE06-D3(BJ) single points on 4 structures in our DFT code, with a search for lower electronic states (133 atoms): 5,264 s on 32 vCPUs (AMD EPYC).", "ωB97M-V single points on 4 structures in our DFT code, with a search for lower electronic states (133 atoms): 19,037 s on 32 vCPUs (Intel Xeon).", "r²SCAN+rVV10 force constants by finite differences in our DFT code, 10 runs (128 to 133 atoms): 1,212 to 6,870 s each on 16 vCPUs (AMD EPYC, Intel Xeon, Intel Xeon 6975P-C).", "r²SCAN+rVV10 force constants by finite differences in our DFT code, 3 runs (4 to 5 atoms): 38 to 104 s each on 8 vCPUs (AMD EPYC, Intel Xeon).", "HSE06-D3(BJ) single points on 4 structures in our DFT code, with a search for lower electronic states (133 atoms): 144 s on one H100.", "ωB97M-V single points on 4 structures in our DFT code, with a search for lower electronic states (133 atoms): 439 s on one H100.", "search for the lowest product with the learned potential PET-MAD and D3(BJ) (133 atoms): 237 s on 16 vCPUs (Intel Xeon).", "HSE06-D3(BJ) single point in our DFT code, with a search for lower electronic states (128 atoms): 37 s on one H100.", "ωB97M-V single point in our DFT code, with a search for lower electronic states (128 atoms): 107 s on one H100."]}